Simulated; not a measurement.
{"formula": "Li2EuSiS4", "space_group": "I-42m", "property": "relaxed structure and formation energy", "method": {"name": "r²SCAN", "program": "dft", "known_error": "On compounds other than oxides and halides in our tests, it missed measured formation enthalpies by 0.06 eV per atom and volumes by 1.6% on average. Its competing phases and elements may have used any of our builds. Put on one zero, their energies agreed within 0.13 meV per atom in nine of ten, but about one magnetic run in fifty ended in another state."}, "notes": ["A learned potential took the relaxation's first steps, and DFT finished it. No distortion of lower symmetry was looked for, except any that an order of spins or orbitals brings, so the crystal may be unstable against one.", "The hull is built from a list of measured and predicted phases of these elements, in the same method. Most of those were relaxed by a learned potential and then loosely by DFT, which in a few left the potential's cell as it was.", "Our list of phases has no other structure of this formula, so none was compared.", "r²SCAN can make the volume of a compound of divalent Eu 5% too small.", "r²SCAN can choose the wrong magnetic order, or give one to a crystal that really has none."], "caution": "Some of these results are doubtful; see the notes after them.", "values": {"formation_energy_eV_per_atom": -1.556, "energy_above_hull_meV_per_atom": 0, "cohesive_energy_eV_per_atom": 4.28, "band_gap_eV": 0.79, "gap_is_direct": true, "least_direct_gap_eV": 0.79, "density_g_per_cm3": 3.34, "volume_Å3_per_atom": 20.02, "magnetic_order": "ferromagnetic", "kind_of_order_is_decided_in_this_method": false, "net_moment_μB_per_formula_unit": 7.0, "dimensions_of_bonding": 3, "is_polar": false, "nearest_neighbours_Å": {"Si–S": 2.13, "Li–S": 2.45, "Eu–S": 3.07}, "neighbours": {"Li": "4 S at 2.45 Å [LiS₄, with angles of 95 and 147°]", "Eu": "8 S (4 at 3.07 and 4 at 3.14 Å) [EuS₈ triangular dodecahedron]", "Si": "4 S at 2.13 Å [SiS₄ tetrahedron]", "S": "1 Si at 2.13 Å, 2 Li at 2.45 Å and 2 Eu at 3.07 and 3.14 Å"}, "shortest_distances_of_other_pairs_Å": {"Li–Eu": 3.76, "Li–Si": 3.76, "Li–Li": 3.82, "Eu–Si": 3.82}, "lowest_mixture_of_other_formulas": [{"formula": "Li4SiS4", "space_group": "P-42_1c", "share_of_atoms": 0.562, "formation_energy_eV_per_atom": -1.344, "structure_is_by_analogy": true}, {"formula": "Eu2SiS4", "space_group": "P2_1/m", "share_of_atoms": 0.438, "formation_energy_eV_per_atom": -1.773, "structure_is_from": "the Materials Project"}], "energy_above_that_mixture_meV_per_atom": -24}, "structure": {"cell": {"a": 6.477, "c": 7.636}, "sites": [["Li", "4d", 0, 0.5, 0.25], ["Eu", "2a", 0, 0, 0], ["Si", "2b", 0, 0, 0.5], ["S", "8i", 0.1914, 0.1914, 0.3416]], "relaxed_in": "r²SCAN", "before_relaxation": {"source": "a calculated one, made by putting other elements into a structure from the Materials Project or the Crystallography Open Database and relaxing it with the learned potential PET-OMat", "space_group": "I-42m", "cell": {"a": 6.504, "c": 7.652}, "sites": [["Li", "4d", 0, 0.5, 0.25], ["Eu", "2a", 0, 0, 0], ["Si", "2b", 0, 0, 0.5], ["S", "8i", 0.1912, 0.1912, 0.3405]]}}, "notes_on_the_results": {"notes": ["The lowest orders that were compared lie within 1 meV per magnetic atom of each other, so in this method the crystal would order only below about 10 K, if at all, unless other pairs of spins couple more strongly.", "Through its 4 S, Li shares edges with 4 Eu, and corners with 4 Li (Li–S–Li 138°) and 4 Si. Through its 8 S, Eu shares edges with 8 Li and 2 Si, and corners with 8 Eu and 4 Si. Through its 4 S, Si shares edges with 2 Eu, and corners with 8 Li and 4 Eu.", "The formation energy is relative to bcc Li, distorted bcc Eu (antiferromagnetic in r²SCAN), diamond Si and orthorhombic S₈.", "The relaxed crystal is itself among the listed phases, one from our own calculations.", "The magnetic order is undecided, since the lowest states are too close to rank with confidence.", "The gap depends on the order: in r²SCAN and on the same k-points, another state, with opposed spins and no net moment, has a gap that is 0.10 eV wider.", "The band gap is direct, at the zone-boundary point k = (0, 0, 1). Both edges of the gap belong to the majority spin. r²SCAN puts europium's filled 4f states too high, so the real gap may be much wider than r²SCAN's. Here k is in the reciprocal axes of the conventional cell."]}, "run_times": {"relaxation_and_ground_state": ["r²SCAN single point, 7 runs (spin-polarised): from 8 s (8 atoms, 4×4×4 k-mesh, light settings) to 17 s (8 atoms, 256 k-points) on 4 vCPUs (Intel Xeon), summing to 93 s.", "r²SCAN single point (16 atoms, 128 k-points, spin-polarised): 22 s on 16 vCPUs (Intel Xeon).", "r²SCAN relaxation (8 atoms, 75 k-points, spin-polarised, 5 steps): 19 s on 4 vCPUs (Intel Xeon).", "r²SCAN single point with band energies (8 atoms, 256 k-points, bands at 94 k-points, spin-polarised): 18 s on 16 vCPUs (Intel Xeon).", "r²SCAN single point with band energies, 2 runs (8 atoms, 256 k-points, spin-polarised): 20 s (bands at 29 k-points) and 22 s (bands at 10 k-points) on 4 vCPUs (Intel Xeon).", "Together these used 21 vCPU-minutes."]}}